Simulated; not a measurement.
{"formula": "La2Rh4SnSb3", "space_group": "P-4m2", "property": "magnetic ground state among collinear orders", "method": {"name": "r²SCAN", "program": "dft", "known_error": "On metals with no moment on V to Ni or in an f shell in our tests, it told rightly whether a magnet has a net moment or is an antiferromagnet in 4 of 7, gave moments to 7 of 18 that have no magnetic order, and made weak magnets' moments several times too large. Its competing phases and elements may have used any of our builds. Put on one zero, their energies agreed within 0.13 meV per atom in nine of ten, but about one magnetic run in fifty ended in another state."}, "notes": ["The moments are spins alone, and a site's is that within a sphere whose radius is about 0.4 of its atom's shortest bond.", "A label such as Rh1 counts that element's sites, in the structure's order.", "The values with spin–orbit coupling rest on a further run, with no atom moved and the spins started along c. All the others leave it out.", "The polarisation is averaged over about 0.1 eV.", "The magnetic orders were compared without spin–orbit coupling, which is strong on Rh, and can change which is lowest."], "caution": "Some of these results are doubtful; see the notes after them.", "values": {"magnetic_order": "ferromagnetic", "kind_of_order_is_decided_in_this_method": false, "net_moment_μB_per_formula_unit": 0.82, "magnetisation_T": 0.044, "site_moments_μB": {"Rh1": 0.38, "Rh2": 0.37}, "spin_polarisation_at_fermi_level_percent": 9, "with_spin_orbit": {"sizes_of_spin_moments_μB": {"Rh": {"from": 0.0, "to": 0.38}}, "net_spin_moment_μB_per_formula_unit": 0.82}, "without_it_on_the_same_k_points": {"sizes_of_spin_moments_μB": {"Rh": {"from": 0.0, "to": 0.39}}, "net_spin_moment_μB_per_formula_unit": 0.85}, "list_of_orders": [{"order": "parallel spins", "energy_meV_per_magnetic_atom": 0}, {"order": "spins opposed in none of the Rh1–Rh2 pairs at 3.20 Å and all of the Rh1–Rh1 pairs at 10.61 Å", "energy_meV_per_magnetic_atom": 0.2}, {"order": "spins opposed in 1/4 of the Rh1–Rh2 pairs at 3.20 Å and none of the Rh1–Rh1 pairs at 10.61 Å (0.2 μB on Rh)", "energy_meV_per_magnetic_atom": 15.6}]}, "structure": {"cell": {"a": 4.525, "c": 10.608}, "sites": [["La", "2g", 0, 0.5, 0.2482], ["Rh", "1a", 0, 0, 0], ["Rh", "1b", 0.5, 0.5, 0], ["Rh", "2g", 0, 0.5, 0.6261], ["Sn", "1c", 0.5, 0.5, 0.5], ["Sb", "1d", 0, 0, 0.5], ["Sb", "2g", 0, 0.5, 0.8694]], "relaxed_in": "r²SCAN", "starting_structure": "a calculated one from the Alexandria database"}, "ground_state": {"method": "r²SCAN", "program": "dft", "energy_above_hull_meV_per_atom": 0}, "notes_on_the_results": {"notes": ["By their coarse meshes of k-points, the list's energies can be several meV off.", "The magnetic order is undecided, since the lowest states are too close to rank with confidence. One of them has opposed spins and no net moment, and the values are for another. DFT often gives a metal weak moments that the real one lacks, so this one's may not be real.", "This is the lowest state found from 11 collinear starts. The list's distances and energies, per magnetic atom, are from rougher runs with fewer k-points, on the structure relaxed from parallel spins. With the full k-points, and relaxed only where that promised a gain, the best other state lies 1.3 meV per magnetic atom higher. The list leaves out further states, from +15.7 up. The atoms that count as magnetic here are half of the Rh."]}}